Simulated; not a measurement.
{"formula": "CsCdAuS2", "space_group": "Cmme", "property": "large polarons", "method": {"name": "r²SCAN+rVV10, by Fröhlich's model and Feynman's solution of it, from the band masses, the Born charges and the vibrations at Γ, with the response to a field in r²SCAN", "program": "dft", "known_error": "In our tests on six simple semiconductors and halides, the electrons' coupling lay within 20% of the value that follows from measurements in five (listed by Devreese, arXiv:cond-mat/0004497) and was half of it in CuCl (whose measured phonon we took from memory), and holes, edges of d or f bands and compounds of Pb, Bi or Po weren't tested."}, "notes": ["Spin–orbit coupling is left out. Where an edge is made of the levels of Au, other than s levels, it can change that carrier's mass severalfold, and the other values change with the mass.", "Masses are in electron masses, at the polar phonons' energy from each band edge, and α is the Fröhlich coupling. The model leaves out short-range forces, which can trap a carrier whatever its α.", "Here k is in the reciprocal vectors of the cell that is given.", "The remaining notes are on the crystal's structure and ground state.", "The gap in r²SCAN+rVV10 is typically 20 to 30% too narrow, by our tests.", "With spin–orbit coupling a gap in r²SCAN+rVV10 is usually too narrow, so it needn't be nearer the real one than the gap without."], "caution": "Some of these results are doubtful; see the notes after them.", "structure": {"cell": {"a": 6.532, "b": 13.949, "c": 6.056}, "sites": [["Cs", "4g", 0, 0.25, 0.2713], ["Cd", "4a", 0.25, 0, 0], ["Au", "4d", 0, 0, 0.5], ["S", "8m", 0, 0.1103, 0.7869]], "relaxed_in": "r²SCAN+rVV10", "starting_structure": "a measured one from the Crystallography Open Database"}, "values": {"electron_frohlich_coupling": null, "electron_polaron_binding_meV": null, "electron_polaron_mass_m_e": null, "hole_frohlich_coupling": null, "hole_polaron_binding_meV": null, "hole_polaron_mass_m_e": null, "mean_longitudinal_polar_phonon_meV": null}, "ground_state": {"method": "r²SCAN+rVV10", "program": "dft", "energy_above_hull_meV_per_atom": 0, "magnetic_order": "none"}, "notes_on_the_results": {"notes": ["A polar vibration is so soft that the coupling depends on small errors in the forces. The lowest polar one lies at 32 cm⁻¹, and its kinetic energy is 71% Cs and 25% Au. Adding (2.5 meV)² to the square of each vibration's energy changes the coupling by more than our limit of 8%.", "ε∞ is 4.87 and ε₀ is 9.60, and 1/ε∞ − 1/ε₀, as a mean over directions, is 0.101. The longitudinal polar modes that screen most lie between 5 and 32 meV. One mean stands for them only roughly. Of all this, only ε∞ counts as a value.", "Electrons, at a point near k = (0, 0, 0.11): the conductivity mass is 0.39, and α uses ⟨√m⟩² = 0.40. Summed over the polar modes, α is 1.97, and with a mean phonon of 16 meV the length √(ħ/2mω) is 24.1 Å. The polaron is bound by 33.1 meV, and its mass is 0.58. None of these numbers for the electrons counts as a value, since they rest on that soft vibration, and since in r²SCAN+rVV10 another valley at the zone-boundary point k = (0, 1, 0), or a flat stretch of the band, lies within 0.05 eV of their edge, and the model leaves that out.", "Holes, at the zone-boundary point k = (0, 0, 0.5): the conductivity mass is 0.76, and α uses ⟨√m⟩² = 0.80. Summed over the polar modes, α is 2.73, and with a mean phonon of 17 meV the length √(ħ/2mω) is 17.0 Å. The polaron is bound by 47.0 meV, and its mass is 1.4. None of these numbers for the holes counts as a value, since they rest on that soft vibration, and since in r²SCAN+rVV10 another valley at the zone-boundary point k = (0, 1, 0.5), or a flat stretch of the band, lies within 0.05 eV of their edge, and the model leaves that out."]}, "run_times": {"this_property": ["r²SCAN+rVV10 finite-difference Γ-point phonons with their ground state (10 atoms, 48 k-points): 34 s on 16 vCPUs (AMD EPYC).", "r²SCAN DFPT permittivity and Born charges with their ground state (10 atoms, 48 k-points, further k-points of its own for the field's response): 31 s on 16 vCPUs (AMD EPYC).", "r²SCAN+rVV10 single point with band energies, 2 runs (10 atoms, 36 k-points): 8 s (bands at 56 k-points) and 10 s (bands at 105 k-points) on 16 vCPUs (AMD EPYC).", "r²SCAN+rVV10 single point with band energies, 5 runs (10 atoms, 36 k-points): from 6 s to 30 s (both of those: bands at 4 k-points) on 4 vCPUs (Intel Xeon), summing to 63 s.", "Together these used 26 vCPU-minutes."]}}